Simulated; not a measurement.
{"material": "P6₃/mcm Ta₅N₆(0001) on P6₃/mmc Ti(0001)", "family": "joints between two conductors", "design": {"substrate": "Ti", "film": "Ta5N6", "fit": 1}, "method": "One abrupt interface between two stoichiometric slabs in vacuum, at 0 K, with the film strained to the substrate. Indices are on the axes of each space group's standard setting. Each crystal was relaxed beforehand in r²SCAN+rVV10 in VASP. The learned potential PET-MAD ranked its faces and endings, and with D3 chose the arrangement, and but for magnetic metals and some other magnets set the film's thinning and inner displacements and each slab's far face, which DFT holds as they are. r²SCAN+rVV10 in our DFT code (PAW, 480 eV, dipole correction) relaxed up to 6 Å on each side of the interface, and the same atoms of each slab alone, for up to three pairs of endings. The values are those of the pair with the highest work of separation less the cost of its two cuts, which is the potential's less what the bare slabs gain in DFT.", "check_against_measurements": {"summary": "The works were compared with published values for 30 pairs. The 6 pairs of solid elements, whose values rest on estimated surface energies, were 0.27 J/m² off (root mean square), but the 24 of a metal on a carbide, nitride or boride, mostly measured as liquid drops and then raised by 28% (the median by which the solid metals' calculated surface energies exceed their liquids' measured surface tensions), were 1.3 J/m² too high on average, and their differences hardly beat predicting none (1.15 against 1.26 J/m²). The work functions of 41 faces, nearly all of elements, were 0.31 eV off, and 0.11 eV too low on average. Works between other compounds, and the distance, are unchecked. About a fifth of the library was added after this comparison: most of its magnets, ordered alloys and semimetals, every crystal of over 24 atoms, and those with Pr, Nd or a noble gas.", "properties": {"work of separation": {"bar": "missed, with an error in a change of 1.18 J/m², against a bar of 0.45 and 1.44 for predicting no change", "least_change_taken_as_resolved": "1.45 J/m²"}, "contact potential": {"bar": "missed, with an error in a change of 0.41 eV, against a bar of 0.30 and 0.82 for predicting no change", "least_change_taken_as_resolved": "0.45 eV"}}}, "warnings": ["Nothing tests how far the two crystals would react in time, or whether this interface could be grown. Other faces, endings or oxygen contents can give very different values."], "caution": "Some of these results are doubtful; see the notes after them.", "substrate": {"formula": "Ti", "space_group": "P6_3/mmc", "lattice_lengths_A": [2.93, 2.93, 4.638], "face": "(0001)", "cells_in_the_ending": 1, "outer_planes_before_relaxing": "Ti, Ti at 2.3 Å", "bare_work_function_eV": 4.69}, "film": {"formula": "Ta5N6", "space_group": "P6_3/mcm", "lattice_lengths_A": [5.175, 5.175, 10.404], "face": "(0001)", "cells_in_the_ending": 1, "outer_planes_before_relaxing": "Ta, N₃ at 1.3 Å, Ta₃ at 2.6 Å (the cut goes through a plane of Ta₂, and leaves it partly filled, with Ta)", "on_the_relaxed_bare_face": "each element's outermost atom lies at a depth of 0.0 Å for Ta and 0.9 Å for N", "note": "The lattice lengths are the unstrained crystal's, and the bare levels the strained film's.", "bare_work_function_eV": 3.99}, "fit": "1 cell of Ta₅N₆(0001) on 3 of Ti(0001), with [2-1-10] along [1-100], in 22.3 Å² and 48 atoms; the film is strained by −1.9% and −1.9% in the plane and +1.5% along its normal", "values": {"work_of_separation_J_per_m2": 5.26, "shortest_distance_across_A": 2.07, "contact_potential_eV": -0.7}, "standard_errors": {}, "definitions": {"work_of_separation_J_per_m2": "The energy to part the interface into two relaxed slabs, with the film still strained.", "shortest_distance_across_A": "The shortest distance between an atom of the substrate and one of the film.", "contact_potential_eV": "The film's work function less the substrate's, on the bare faces that join."}, "search": ["the learned potential PET-MAD, with D3's dispersion, relaxed 32 placings, and has a work of separation of 6.06 J/m² for this one", "Ti ends, before relaxing and in one cell of its face, in Ti, Ti at 2.3 Å", "Ta₅N₆ ends, before relaxing and in one cell of its face, in Ta, N₃ at 1.3 Å, Ta₃ at 2.6 Å (the cut goes through a plane of Ta₂, and leaves it partly filled, with Ta)"], "other_endings": [], "bonding": "shortest distance across 2.07 Å (N–Ti, the film's atom first); contacts within 1.17 times their covalent radii and 0.7 Å of both atoms' shortest: N–Ti 26.9 per nm² at 2.07–2.08 Å, Ta–Ti 31.4 per nm² at 2.82–3.37 Å", "structure": {"cell_A": [[0.0, 5.075, 0.0], [-4.395, -2.537, 0.0], [0.0, 0.0, 38.4]], "symbols": "Ti Ti Ti Ti Ti Ti Ti Ti Ti Ti Ti Ti Ti Ti Ti Ta N N N Ta Ta Ta N N N Ta Ta N N N Ta Ta Ta N N N Ta Ta N N N Ta Ta Ta N N N Ta", "substrate_atoms": 15, "positions_from_the_learned_potential_A": [[-1.47, 0.85, 6.62], [-2.93, 1.69, 8.79], [-1.46, 0.85, 11.15], [-2.29, 0.34, 13.92], [-4.38, 1.8, 13.92], [-2.94, -1.69, 6.62], [-4.39, -0.85, 8.79], [-2.93, -1.69, 11.15], [-2.08, 2.88, 13.91], [-1.45, 4.2, 16.38], [-0.01, 3.38, 6.62], [-1.46, 4.23, 8.79], [-0.0, 3.38, 11.15], [-4.38, -0.85, 13.14], [-2.91, 1.67, 16.38], [-4.38, -0.87, 31.78], [-2.95, -1.68, 30.84], [-4.39, 0.77, 30.85], [-1.4, 0.84, 30.84], [-2.88, 0.01, 29.47], [-4.36, 2.47, 29.47], [-1.49, 2.52, 29.47], [-1.43, 0.82, 28.14], [-2.92, 3.37, 28.14], [-4.38, 0.81, 28.14], [-1.45, 4.2, 26.86], [-4.38, -0.87, 26.85], [-0.01, 5.07, 25.54], [-2.91, -0.05, 25.54], [-1.43, 2.53, 25.54], [-2.91, 3.32, 24.2], [-1.48, 0.84, 24.19], [-4.34, 0.84, 24.2], [-2.91, -0.05, 22.85], [-1.43, 2.53, 22.85], [-0.0, 5.06, 22.85], [-4.38, -0.87, 21.55], [-1.45, 4.2, 21.56], [-2.91, 3.38, 20.24], [-4.39, 0.82, 20.24], [-1.44, 0.81, 20.24], [-2.92, -0.0, 18.9], [-4.36, 2.51, 18.9], [-1.46, 2.5, 18.9], [-1.41, 0.84, 17.53], [-2.94, -1.69, 17.53], [-4.38, 0.78, 17.53], [-4.38, -0.87, 15.93]], "relaxed_positions_A": [[-1.47, 0.85, 6.62], [-2.93, 1.69, 8.79], [-1.46, 0.85, 11.15], [-2.29, 0.34, 13.92], [-4.39, 1.8, 13.92], [-2.94, -1.69, 6.62], [-4.39, -0.85, 8.79], [-2.93, -1.69, 11.15], [-2.07, 2.86, 13.92], [-1.46, 4.2, 16.37], [-0.01, 3.38, 6.62], [-1.46, 4.23, 8.79], [0.0, 3.38, 11.15], [-4.38, -0.85, 13.14], [-2.92, 1.67, 16.37], [-4.38, -0.87, 31.75], [-2.96, -1.69, 30.81], [-4.39, 0.77, 30.82], [-1.41, 0.83, 30.81], [-2.89, 0.01, 29.44], [-4.37, 2.47, 29.44], [-1.5, 2.52, 29.44], [-1.44, 0.82, 28.11], [-2.93, 3.37, 28.11], [-4.39, 0.81, 28.11], [-1.46, 4.2, 26.82], [-4.39, -0.87, 26.82], [-0.01, 5.07, 25.51], [-2.92, -0.05, 25.51], [-1.43, 2.52, 25.51], [-2.92, 3.32, 24.16], [-1.49, 0.84, 24.16], [-4.35, 0.84, 24.17], [-2.92, -0.05, 22.82], [-1.43, 2.52, 22.82], [-0.01, 5.06, 22.82], [-4.39, -0.87, 21.52], [-1.45, 4.21, 21.53], [-2.92, 3.36, 20.26], [-4.39, 0.82, 20.26], [-1.46, 0.82, 20.26], [-2.92, -0.01, 18.92], [-4.37, 2.5, 18.92], [-1.47, 2.5, 18.92], [-1.42, 0.83, 17.55], [-2.95, -1.69, 17.55], [-4.39, 0.78, 17.55], [-4.39, -0.87, 15.96]], "largest_force_eV_per_A": 0.064}, "notes_on_the_results": {"warnings": ["The joined cell has rearranged, moving an atom of Ti in Ti by 4.5 Å, and another search could end elsewhere.", "In the joined cell, through much of the slab of Ti, some distances between neighbours have changed by about 0.6 Å beyond any strain, so it may no longer have the structure that is named."]}, "run_times": ["structure search with the learned potential PET-MAD and D3 (48 atoms): 136 s on 16 vCPUs (Intel Xeon).", "r²SCAN+rVV10 relaxation of a slab in our DFT code, 3 runs (15 to 48 atoms): 31 to 97 s each on 16 vCPUs (AMD EPYC).", "r²SCAN+rVV10 single point of a slab in our DFT code, 3 runs (15 to 48 atoms): 26 to 103 s each on 16 vCPUs (AMD EPYC, Intel Xeon)."]}